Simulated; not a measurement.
{"formula": "C7H9NO2S", "space_group": "P1", "property": "Bader charges", "method": {"name": "r²SCAN+rVV10, with Bader's analysis of the density", "program": "our DFT code", "known_error": "In our tests on over 100 crystals, our DFT code's and VASP's mean charges of an element differed by 0.01 e in the median, and by about 0.3 e at most, in perchlorates, where our DFT code's match a calculation with all the electrons."}, "notes": ["Sites are numbered by element in the order of the structure's list, and are given only where an element's atoms differ by 0.05 e or more.", "A Bader charge is not an oxidation state: in a salt it's usually smaller, and in an alloy it also counts how the atoms share the space.", "Our own script averages the atoms' charges, and gives any maximum of the density on a bond between two like atoms of a non-metal or metalloid to those atoms.", "The remaining notes are on the crystal's structure and ground state.", "In a crystal of molecules, the gap in r²SCAN+rVV10 was typically 35 to 45% narrower than by G₀W₀ in our tests."], "structure": {"cell": {"a": 4.992, "b": 8.16, "c": 9.66, "alpha": 102.98, "beta": 101.73, "gamma": 90.09}, "sites": [["C", "1a", 0, 0, 0], ["C", "1a", 0.0218, 0.0098, 0.1474], ["C", "1a", 0.0961, 0.4789, 0.9228], ["C", "1a", 0.1235, 0.4996, 0.0715], ["C", "1a", 0.2799, 0.3811, 0.8535], ["C", "1a", 0.3323, 0.4252, 0.1528], ["C", "1a", 0.3607, 0.452, 0.3137], ["C", "1a", 0.4893, 0.3055, 0.9315], ["C", "1a", 0.5138, 0.3281, 0.0806], ["C", "1a", 0.5967, 0.8133, 0.9467], ["C", "1a", 0.6213, 0.8253, 0.0941], ["C", "1a", 0.7885, 0.9007, 0.9004], ["C", "1a", 0.8343, 0.9222, 0.1967], ["C", "1a", 0.8579, 0.9304, 0.355], ["H", "1a", 0.0262, 0.0161, 0.4216], ["H", "1a", -0.0212, 0.5746, 0.1252], ["H", "1a", 0.1455, 0.069, 0.9626], ["H", "1a", 0.1873, 0.087, 0.2254], ["H", "1a", 0.1623, 0.4411, 0.3429], ["H", "1a", 0.3612, 0.7541, 0.6274], ["H", "1a", 0.3652, 0.9685, 0.6395], ["H", "1a", 0.4299, 0.7375, 0.869], ["H", "1a", 0.4944, 0.3621, 0.3575], ["H", "1a", 0.4484, 0.5784, 0.3698], ["H", "1a", 0.471, 0.7584, 0.1305], ["H", "1a", 0.6317, 0.2302, 0.8764], ["H", "1a", 0.6762, 0.268, 0.1412], ["H", "1a", 0.6691, 0.9716, 0.3902], ["H", "1a", 0.8301, 0.2562, 0.5998], ["H", "1a", 0.8547, 0.4668, 0.6052], ["H", "1a", 0.8921, 0.8061, 0.3788], ["H", "1a", 0.9325, 0.5376, 0.8618], ["O", "1a", 0.3773, 0.2046, 0.6106], ["O", "1a", 0.3874, 0.5128, 0.6482], ["O", "1a", 0.9052, 0.722, 0.6638], ["O", "1a", 0.9037, 0.0315, 0.6977], ["N", "1a", 0.4671, 0.86, 0.6252], ["N", "1a", 0.9424, 0.3533, 0.5855], ["S", "1a", 0.261, 0.3615, 0.6659], ["S", "1a", 0.7803, 0.8784, 0.7131]], "relaxed_in": "r²SCAN+rVV10", "starting_structure": "a measured one from the Crystallography Open Database"}, "values": {"mean_charges_e": {"C": -0.05, "H": 0.16, "O": -1.4, "N": -1.46, "S": 3.22}, "charges_of_unlike_sites_e": {"C1": -0.02, "C2": -0.03, "C3": -0.03, "C4": -0.03, "C5": -0.21, "C6": -0.01, "C7": -0.02, "C8": -0.02, "C9": -0.03, "C10": -0.03, "C11": -0.03, "C12": -0.22, "C13": -0.01, "C14": -0.02, "H1": 0.05, "H2": 0.06, "H3": 0.09, "H4": 0.05, "H5": 0.04, "H6": 0.5, "H7": 0.49, "H8": 0.09, "H9": 0.03, "H10": 0.05, "H11": 0.06, "H12": 0.09, "H13": 0.06, "H14": 0.04, "H15": 0.49, "H16": 0.49, "H17": 0.03, "H18": 0.08}, "mean_basin_volumes_Å3": {"C": 10.7, "H": 5.9, "O": 16.8, "N": 16.9, "S": 5.5}}, "ground_state": {"method": "r²SCAN+rVV10", "program": "our DFT code", "energy_above_hull_meV_per_atom": 191, "magnetic_order": "none"}, "notes_on_the_results": {"notes": ["The basins leave out 2% of the cell, where the density is under 0.001 electrons per bohr³.", "The remaining notes are on the crystal's structure and ground state.", "Its volume ends 8% smaller than in the measured structure from which it began. The calculation leaves out thermal and zero-point expansion."]}, "run_times": {"this_property": ["Our DFT code, r²SCAN+rVV10 single point with Bader charges (40 atoms, 112 k-points): 37 s on 16 vCPUs (AMD EPYC)."]}}